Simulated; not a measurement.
{"formula": "In3Sn", "space_group": "Fm-3m", "property": "optical response and colour of a metal", "method": {"name": "r²SCAN", "program": "dft", "known_error": "In our tests on 21 metals, its reflectance near 633 nm missed the measured one by 4 percentage points in the median, but by 19 to 28 in copper, TiN and AuAl₂, and in an earlier test by 38 in VN."}, "notes": ["The spectrum is that of independent particles, without local fields or spin–orbit coupling. The free electrons' damping isn't calculated, but taken as 0.1 eV. The transitions between bands are smeared by 0.1 eV, and their lifetimes, which would smooth peaks and dips, are left out.", "A reflectance is a flat surface's at normal incidence, and the colour is that of its mirror reflection in daylight. They and ε are means over polarisations. The film is free-standing and has that mean ε, and the sunlight is AM1.5G. The sphere is far smaller than the wavelength, and a value for a range is a mean over photon energy.", "The lowest plasmon is taken as the first energy at which ε₁ rises through zero with an ε₂ under 2, or under 5 if that zero is sharp. The strongest peak of energy loss can lie far higher. Over 8 eV ε₁ often grazes zero, so the plasmon can be many eV wide, and another zero could have counted. Its energy hasn't been tested against measurement.", "The remaining notes are on the crystal's structure and ground state.", "r²SCAN puts grey tin, the reference for Sn, about 0.1 eV per atom too far below white tin, the metal (against the real difference in Mehl et al., arXiv:2010.07168). So a metal's formation energy can be about 0.1 eV too high for each Sn atom, as our fit to measured intermetallics also finds, with a wide scatter. That changes its energy above the hull only where elemental Sn is a competing phase."], "caution": "The crystal's structure or ground state is in some doubt; see the notes after the results.", "values": {"unscreened_plasma_energy_of_free_electrons_eV": 9.75, "lowest_plasmon_eV": 11.55, "interband_onset_eV": null, "reflectance_percent": {"450 nm": 91, "550 nm": 90, "633 nm": 89, "650 nm": 88}, "permittivity_at_633_nm": {"ε1": -48, "ε2": 22}, "interband_ε2": {"0.5 eV": 41, "0.75 eV": 39, "1 eV": 40, "1.25 eV": 58, "1.5 eV": 47, "2 eV": 19, "3 eV": 4.2, "5 eV": 0.84}, "plasmonic_quality_−ε1/ε2_at_633_nm": 2.1, "colour_CIELAB": {"L*": 96, "a*": 0, "b*": 0, "C*": 1}, "sunlight_absorbed_by_an_opaque_piece_percent": 12, "daylight_through_a_10_nm_film_percent": 12, "absorption_of_a_small_sphere_in_water_um2_per_um3": {"400 to 700 nm": 3.2, "700 to 1350 nm": 1.3}, "mean_interband_ε2_from_800_to_2500_nm": 44}, "structure": {"cell": {"a": 7.553}, "sites": [["In", "4a", 0, 0, 0], ["In", "8c", 0.25, 0.25, 0.25], ["Sn", "4b", 0.5, 0.5, 0.5]], "relaxed_in": "r²SCAN", "starting_structure": "a calculated one from the Alexandria database"}, "ground_state": {"method": "r²SCAN", "program": "dft", "energy_above_hull_meV_per_atom": 89, "magnetic_order": "none"}, "notes_on_the_results": {"notes": ["With the transitions between bands, the lowest plasmon lies at 11.55 eV, where the mean ε₁ rises through zero and ε₂, with the free electrons' part, is 0.15.", "Up to 8 eV, the mean ε₂ of the transitions between bands has a local peak of 61 at 1.3 eV. It is already over 1 at 0.3 eV, the lowest energy that is looked at, so no onset is given. But it falls under 1 higher up. Counting only energies below 5 eV, it stays there longest from 4.70 eV, and that stretch lasts up to 21 eV, as far as is looked. A clear window, in which it stays under 1 just above the plasmon, is looked for only where the plasmon lies under 5 eV.", "The absorption of a small sphere of it in water has no strong, clear peak between 0.5 and 5 eV, but rises to 71 μm² per μm³ by 5 eV. The sphere's plasmon needs ε₁ near −3.5 and a small ε₂.", "The remaining notes are on the crystal's structure and ground state.", "Another structure of this formula, one from the Materials Project in space group C2/m, lies 11 meV per atom below the crystal."]}, "run_times": {"this_property": ["r²SCAN single point with independent-particle optics (4 atoms, 8×8×8 k-mesh, 60 bands, k·p interpolation between the k-points): 38 s on 4 vCPUs (Intel Xeon)."]}}